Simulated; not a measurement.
{"formula": "Rh5Ir3", "space_group": "Pmm2", "property": "electric field gradients and quadrupole couplings", "method": {"name": "r²SCAN", "program": "dft", "known_error": "These runs use's own PAW data, which differ from the ground state's."}, "notes": ["The gradients are for atoms at rest. Vzz is the tensor's principal value of largest size. A coupling is the size of eQVzz/h, for the isotope's tabulated quadrupole moment Q (Stone, IAEA, INDC(NDS)-0833, 2021). A site's number counts its element's sites in the structure's order.", "Spin–orbit coupling is left out, which can move the gradients at and beside Ir. In our tests it moved some heavy elements' by next to nothing, and Bi's in Bi₂Se₃ by over half."], "caution": "Some of these results are doubtful; see the notes after them.", "structure": {"cell": {"a": 2.7, "b": 5.398, "c": 7.628}, "sites": [["Rh", "1a", 0, 0, -0.0006], ["Rh", "1a", 0, 0, 0.4973], ["Rh", "1b", 0, 0.5, 0], ["Rh", "2h", 0.5, 0.2508, 0.7478], ["Ir", "1b", 0, 0.5, 0.4976], ["Ir", "2h", 0.5, 0.2501, 0.249]], "relaxed_in": "r²SCAN", "starting_structure": "a calculated one from the Alexandria database"}, "values": {"sites": {"Rh1": {"Vzz_1e21_V_per_m2": null}, "Rh2": {"Vzz_1e21_V_per_m2": null}, "Rh3": {"Vzz_1e21_V_per_m2": null}, "Rh4": {"Vzz_1e21_V_per_m2": null}, "Ir1": {"Vzz_1e21_V_per_m2": 1.03, "asymmetry": 0.91, "Vzz_axis": "along b (towards a neighbouring Rh)", "isotope": "191Ir", "quadrupole_coupling_size_MHz": 20.3, "highest_NQR_line_MHz": 11.5}, "Ir2": {"Vzz_1e21_V_per_m2": 1.47, "asymmetry": 0.72, "Vzz_axis": "at 30° to its shortest bond (to Rh)", "isotope": "191Ir", "quadrupole_coupling_size_MHz": 29.0, "highest_NQR_line_MHz": 15.7}}}, "ground_state": {"method": "r²SCAN", "program": "dft", "energy_above_hull_meV_per_atom": 9, "magnetic_order": "none"}, "notes_on_the_results": {"notes": ["In 10²¹ V/m², Vzz comes out as +0.22 (asymmetry 0.65) at Rh1, −0.3 (asymmetry 0.30) at Rh2, −0.23 (asymmetry 0.49) at Rh3 and +0.26 (asymmetry 0.13) at Rh4. That isn't given as a value, since it changes much with the k-points.", "At Ir1, a coarser mesh of k-points changes the gradient by 10%.", "At Ir2, a coarser mesh of k-points changes the gradient by 11%.", "By Löwdin's projections in the DFT code, Ir1's d orbitals hold 7.82 electrons, and dxy + dx²−y² − (dxz + dyz)/2 − dz² is −0.03, with z along the axis of Vzz; Ir2's d orbitals hold 7.82 electrons, and dxy + dx²−y² − (dxz + dyz)/2 − dz² is −0.02, with z along the axis of Vzz. These counts move charge from anions to cations, so they compare only between sites with like neighbours, and to about 0.03 electron. A positive imbalance makes Vzz more positive, but uneven p orbitals, which aren't counted, often outweigh it.", "The gradient at Ir1 and Ir2 is less sure than the known error says.", "Where the asymmetry is near 1, Vzz's sign and axis say little.", "The remaining notes are on the crystal's structure and ground state.", "Another structure of this formula, one from our own calculations in space group C2/m, lies 7 meV per atom below the crystal."]}, "run_times": {"this_property": ["r²SCAN single point with electric field gradients (8 atoms, 3,520 k-points): 4.5 min on 4 vCPUs (Intel Xeon).", "r²SCAN single point with electric field gradients on a coarser k-mesh as a check (8 atoms, 1,632 k-points): 1.9 min on 4 vCPUs (Intel Xeon).", "r²SCAN single point (8 atoms, 770 k-points): 1.8 min on 4 vCPUs (Intel Xeon).", "Together these used 33 vCPU-minutes."]}}